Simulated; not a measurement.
{"formula": "Mg4PdPt3", "space_group": "R-3m", "property": "plasma frequency and Fermi velocity", "method": {"name": "r²SCAN", "program": "The DFT code and BoltzTraP2 26.3.1", "known_error": "In our tests on 28 metals, its plasma frequencies missed the measured ones by 13% in the median and were mostly too high, most of all in the magnets Fe and FeSn, at 1.7 and 2.6 times the measured."}, "notes": ["BoltzTraP2 interpolated the bands from 1248 irreducible k-points. The sums over the Fermi surface are at 300 K, without spin–orbit coupling. The plasma frequency is Drude's, unscreened. All electrons are taken to have one mean free path λ, which isn't calculated. Correlations that make electrons heavier are left out."], "values": {"plasma_frequency_eV": 6.27, "rms_fermi_velocity_1e5_m_per_s": 7.98, "resistivity_times_mean_free_path_1e-16_ohm_m2": 10.7, "lowest_plasma_frequency_eV": 6.1, "highest_plasma_frequency_eV": 6.36, "resistivity_times_mean_free_path_along_best_axis_1e-16_ohm_m2": 10.5, "resistivity_times_mean_free_path_along_worst_axis_1e-16_ohm_m2": 11.0}, "structure": {"cell": {"a": 4.442, "c": 21.745}, "sites": [["Mg", "6c", 0, 0, 0.1251], ["Mg", "6c", 0, 0, 0.3751], ["Pd", "3a", 0, 0, 0], ["Pt", "3b", 0, 0, 0.5], ["Pt", "6c", 0, 0, 0.2501]], "relaxed_in": "r²SCAN", "starting_structure": "a calculated one from the Alexandria database"}, "ground_state": {"method": "r²SCAN", "program": "dft", "energy_above_hull_meV_per_atom": 17, "magnetic_order": "none"}, "notes_on_the_results": {"notes": ["The plasma frequency is 6.36 eV in the ab plane and 6.10 along c, with a root mean square of 6.27. On their own k-mesh, these sums have 0.37 states per eV and atom at the Fermi level.", "The resistivity times λ is 10.5 × 10⁻¹⁶ Ω m² in the ab plane and 11.0 along c, with a harmonic mean of 10.7."]}, "run_times": {"this_property": ["r²SCAN single point with band energies, 2 runs (8 atoms, 392 k-points): 12 s (bands at 88 k-points) and 24 s (bands at 169 k-points) on 4 vCPUs (AMD EPYC).", "r²SCAN single point with band energies, 5 runs (8 atoms, 392 k-points): from 9 s (bands at 512 k-points) to 16 s (bands at 1,248 k-points) on 16 vCPUs (AMD EPYC), summing to 59 s.", "BoltzTraP2, band interpolation and Boltzmann transport, 4 runs (8 atoms, 5 bands): from 14 s (88 irreducible k-points) to 28 s (1,248 irreducible k-points) on 4 vCPUs (AMD EPYC), summing to 74 s.", "Together these used 23 vCPU-minutes."]}}